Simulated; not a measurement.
{"property": "migration barrier of a dopant or an impurity", "host": "C", "host_structure": "diamond-cubic", "guest": "Pd", "defect": "interstitial Pd", "charge": 0, "unpaired_electrons": 0, "choice_of_charge": "A rough first look in r²SCAN tried the charges +2, +1 and 0. This one was taken as the lowest of those over part of the gap. It needn't be the stable one at a given Fermi level.", "definition": "The highest point of the lowest path that was found on which the guest can travel without end in at least one direction, counted from the defect's lowest form (a form is a relaxed local minimum), at a fixed charge and spin. As for diffusion in equilibrium, the path needn't pass through that form, though a guest that starts there has to get out of it first. The guest may take a host atom's site while that atom stays beside it (within 3.3 Å for the lowest form, unless the path has a lower one, and about 4.7 Å on the way, or 0.3 Å more in the larger cell). It leaves out the energy to form the defect, and any trapping at others.", "method": "Plane-wave PAW DFT in our DFT code, on the host's r²SCAN lattice, with the supercell fixed and all atoms free. Forms were relaxed from many starts and joined by climbing-image elastic bands, in r²SCAN at 420 eV, in 128 sites with one mean-value k-point. The search then went on from its low forms and hops in 432 sites with the Γ point. In all it took 251 relaxations and 247 bands in r²SCAN. r²SCAN's barrier is from single points on the deciding structures, at 520 eV with one mean-value k-point. HSE06's adds to each of those the change from r²SCAN to HSE06 in the 128-site cell, where both relaxed the forms and the bands. HSE06 had no search of its own. The barrier has no spin polarisation. Single points at 420 eV, with the searches' k-points, then tested the lowest form and the highest saddle against r²SCAN's triplet and, if that lay under 2.5 eV above, against a start with opposite spins. Warnings about magnetism can come from those. There is no zero-point, thermal, spin–orbit or added dispersion term.", "known_errors": "Against measured barriers of interstitials, r²SCAN missed 13 in covalent semiconductors, mostly silicon, by 0.11 eV on average (at worst 0.75 too low); 5 of H, Li and He in TiO₂, SnO₂ and In₂O₃ by 0.42 eV on average (at worst 1.15 too low); and 10 loosely measured ones, most in nitrides, by 0.43 eV on average (at worst 1.15 too low). HSE06 did about as well. None was of a halogen or in HfO₂, ZrO₂ or Al₂O₃, and a measured barrier can include trapping or be along a harder direction. The search can miss a lower form or path. A second one, with other random starts and twice the effort, moved 3 of 97 barriers by over 0.1 eV. VASP, on the same structures, came within 0.02 eV of 18 r²SCAN barriers of closed-shell defects in hosts with a gap, on average, and 0.11 at worst.", "migration_barrier_eV": {"r2SCAN": 4.06, "HSE06": 3.88}, "r2SCAN_barrier_is_for_travel": "in all three dimensions", "directions": {"about": "These are r²SCAN's as relaxed, and those by extent count from form A. Directions and planes are in the conventional cell, and stand for their equivalents, which together may span more dimensions than one path does. All but the lowest had a lighter search, and so are upper bounds.", "r2SCAN_barriers_by_extent_of_travel_eV": {"in all three dimensions": 4.18}, "if_it_never_rests_on_a_host_site": {"r2SCAN_barrier_eV": 1.09, "from_a_form_whose_r2SCAN_energy_is_eV": 3.09, "which_is": "Pd between the sites. Nearest to the guest are 6 C at 1.85 Å and 2 C at 2.30 Å."}}, "path": {"about": "Structures and energies here are r²SCAN's as relaxed, before the final single points, and energies count from form A. A letter stands for all of a form's copies by symmetry, and a hop may be taken either way. Up to five of the lowest forms are listed, with those on the path. Other atoms than those named may lie well off their sites.", "forms": {"A": {"r2SCAN_energy_eV": 0.0, "is": "Pd 0.5 Å from a site of C, with a displaced C atom 2.3 Å from it. Nearest to the guest are 5 C at 1.94 to 1.99 Å and 3 C at 2.30 to 2.32 Å."}, "B": {"r2SCAN_energy_eV": 0.4, "is": "Pd 0.5 Å from a site of C, with a displaced C atom 2.0 Å from it. Nearest to the guest are 5 C at 1.93 to 2.00 Å and 3 C at 2.20 to 2.31 Å."}, "C": {"r2SCAN_energy_eV": 0.56, "is": "Pd on a site of C, with a displaced C atom 2.5 Å from it. Nearest to the guest are 5 C at 1.87 to 2.02 Å."}, "D": {"r2SCAN_energy_eV": 2.29, "is": "Pd on a site of C, with a displaced C atom 2.0 Å from it. Nearest to the guest are 5 C at 1.85 to 1.96 Å."}, "E": {"r2SCAN_energy_eV": 3.09, "is": "Pd between the sites. Nearest to the guest are 6 C at 1.85 Å and 2 C at 2.30 Å."}}, "hops": [{"hop": 1, "between": ["E", "E"], "largest_moves": "Pd by 1.3 Å", "r2SCAN_energies_along_it_eV": [3.09, 4.18, 4.17, 3.47, 3.09], "is_the_highest": true}], "a_sequence_of_hops_that_repeats": [1], "at_the_highest_saddle": "Nearest to the guest are 8 C at 1.76 to 2.09 Å.", "r2SCAN_top_of_the_lowest_path_found_that_passes_through_A_as_relaxed_eV": 5.32}, "other_spins_with_energies_over_this_lowest_form": [{"unpaired_electrons": 2, "lowest_form_eV": {"r2SCAN": 0.05, "HSE06": 0.08}, "top_of_its_path_eV": {"r2SCAN": 5.4, "HSE06": 5.27}}], "r2SCAN_as_relaxed_by_sites_in_the_supercell_eV": {"128": 4.23, "432": 4.18, "128, for the larger cell's form and saddle": 4.23}, "structures": {"about": "The cells are the host's r²SCAN ones. The atoms are those within 4.5 Å of the guest, in Å from it, as r²SCAN relaxed them. The saddle needn't lie beside the lowest form.", "space_group": "Fd-3m (227)", "conventional_cell_ang": [[3.56, 0.0, 0.0], [0.0, 3.56, 0.0], [0.0, 0.0, 3.56]], "supercell_ang": [[0.0, 10.68, 10.68], [10.68, 0.0, 10.68], [10.68, 10.68, 0.0]], "lowest_form": ["Pd 0.00 0.00 0.00", "C -1.27 -0.74 -1.26", "C -1.27 1.26 0.74", "C 0.71 1.28 -1.28", "C 1.31 -1.32 -0.72", "C 1.31 0.72 1.32", "C -0.35 -1.61 1.61", "C 1.71 -1.48 0.52", "C 1.71 -0.52 1.48", "C -2.09 0.28 1.55", "C -2.09 -1.55 -0.28", "C -0.35 -1.56 -2.16", "C -0.35 2.16 1.56", "C 1.53 2.18 -0.36", "C 1.53 0.36 -2.18", "C -1.18 -0.62 2.42", "C -1.18 -2.42 0.62", "C 2.38 1.33 0.52", "C 2.38 -0.52 -1.33", "C 0.56 -2.43 -1.30", "C 0.56 1.30 2.43", "C -2.08 0.25 -2.06", "C -2.08 2.06 -0.25", "C -0.28 2.07 -2.07", "C -2.96 -0.63 0.63", "C 0.59 -0.61 -3.00", "C 0.59 3.00 0.61", "C 3.24 0.29 -0.29", "C -0.27 0.28 3.29", "C -0.27 -3.29 -0.28", "C -2.95 1.15 -1.15", "C -1.18 1.15 -2.94", "C -1.18 2.94 -1.15", "C 0.59 -2.48 2.48", "C 2.50 -2.58 0.86", "C 2.50 -0.86 2.58", "C -3.84 0.26 -0.26", "C -0.30 3.86 -0.27", "C -0.30 0.27 -3.86", "C -2.98 -2.43 -1.16", "C -2.98 1.16 2.43", "C 2.40 1.21 -3.02", "C 2.40 3.02 -1.21", "C -1.21 -2.43 -3.00", "C -1.21 3.00 2.43", "C 1.50 -1.63 3.40", "C 1.50 -3.40 1.63", "C 3.42 -1.67 1.67", "C 3.28 2.09 1.50", "C 3.28 -1.50 -2.09", "C 1.49 -3.31 -2.09", "C 1.49 2.09 3.31", "C -2.07 -1.52 3.32", "C -2.07 -3.32 1.52", "C 0.60 2.96 -2.96", "C -2.97 -0.63 -2.95", "C -2.97 2.95 0.63", "C 4.15 -0.65 0.65", "C 0.62 -0.64 4.20", "C 0.62 -4.20 0.64", "C 1.49 3.85 1.51", "C 1.49 -1.51 -3.85", "C -3.84 -1.52 1.52", "C 3.28 2.08 -2.08", "C -2.07 -3.31 -2.06", "C -2.07 2.06 3.31", "C 4.16 1.17 -1.17", "C 2.38 2.96 2.40", "C 2.38 -2.40 -2.96", "C -1.17 -4.19 -1.16", "C -1.17 1.16 4.19"], "highest_saddle": ["Pd 0.00 0.00 0.00", "C -1.26 -0.64 -1.06", "C -0.18 0.07 -1.83", "C 0.27 -1.78 0.49", "C 1.21 1.37 -0.43", "C -1.93 0.12 0.06", "C 1.14 -0.76 1.37", "C -0.66 1.30 1.35", "C 2.04 0.28 0.36", "C 0.16 0.25 2.20", "C 0.20 2.18 0.40", "C 0.93 -0.71 -2.45", "C 1.02 -2.50 -0.57", "C 1.86 -1.55 -1.47", "C -0.85 1.16 -2.49", "C -0.77 -2.50 1.22", "C -2.60 -0.69 1.13", "C 2.79 -0.65 -0.58", "C -2.65 1.15 -0.65", "C -1.83 -1.73 -1.63", "C -1.69 2.01 -1.50", "C -1.66 -1.55 2.05", "C -0.76 2.92 -0.58", "C -0.78 -0.66 2.98", "C 1.93 2.06 -1.48", "C 2.85 1.14 1.25", "C 1.98 -1.60 2.18", "C -1.66 2.04 2.11", "C 1.05 1.14 3.03", "C 1.05 3.01 1.26", "C 1.92 2.04 2.12", "C -0.82 -2.51 -2.43", "C 0.10 -3.35 -1.48", "C -2.62 -2.51 -0.62", "C 0.08 -1.61 -3.32", "C -2.67 -0.69 -2.48", "C -1.68 -3.35 0.29", "C 1.86 0.22 -3.27", "C -1.75 0.23 -3.36", "C 2.77 1.11 -2.37", "C -3.49 -1.59 0.27", "C -3.53 0.23 -1.55", "C 0.09 2.02 -3.29", "C 0.99 2.90 -2.37", "C 1.92 -3.38 0.31", "C 2.81 -2.47 1.21", "C 3.67 0.23 -1.48", "C 0.11 -3.38 2.12", "C 3.68 -1.56 0.31", "C -3.45 0.22 2.05", "C 1.02 -2.48 3.01", "C -3.48 2.02 0.28", "C -2.56 2.90 1.18", "C -2.56 1.11 2.96", "C 0.11 3.80 -1.48", "C 2.82 2.94 -0.59", "C -1.67 3.80 0.30", "C 0.12 -1.56 3.87", "C 2.83 -0.67 3.02", "C -1.67 0.23 3.86", "C 3.70 2.03 0.31", "C -0.78 2.93 3.00", "C 3.71 0.23 2.12", "C 1.92 3.84 0.32", "C -0.81 -0.68 -4.20", "C 1.92 0.23 3.90", "C -0.79 -4.24 -0.60", "C 2.76 -2.44 -2.37", "C 0.12 2.02 3.89", "C 0.12 3.84 2.12", "C 0.98 1.12 -4.17", "C -4.37 -0.68 -0.62"]}, "warnings_in_any_run_including_those_set_aside": {"cutoff_below_recommended": "The cutoff of 420 eV is below the recommended 500 eV.", "lost_moment": "An atom or the cell lost its initial magnetic moment.", "neb_end_point": "The last end point is at least 0.342 eV higher than another geometry on the same side of the energy maximum, so the barrier from this end point is underestimated.", "neb_electronic_states": "The barrier may be based on energies from two different electronic states.", "barrier_in_doubt": "The path is highest at an end point, so it has no barrier, to the accuracy of force_tolerance.", "changed_spin": "The magnetic moment of an atom or the cell changed by 0.1 Bohr magnetons between two SCF runs.", "unstable_start": "The SCF energy dropped by 0.270 eV from the starting state, which is more than expected."}, "run_times": ["a first look at one charge, with several r²SCAN relaxations side by side, in our DFT code (129 atoms): 144 s on 16 vCPUs (AMD EPYC).", "a stretch of the search, which is many r²SCAN relaxations and elastic bands, in our DFT code, 15 runs (129 to 433 atoms): 260 to 8,570 s each on 16 vCPUs (AMD EPYC, Intel Xeon).", "r²SCAN single point, in our DFT code, 6 runs (129 atoms): 11 to 20 s each on 16 vCPUs (AMD EPYC, Intel Xeon).", "r²SCAN single point, at the higher cutoff and on the finer mesh, in our DFT code, 7 runs (433 atoms): 75 to 193 s each on 16 vCPUs (AMD EPYC, Intel Xeon).", "relaxations in r²SCAN and then in HSE06, in our DFT code, 2 runs (129 atoms): 81 to 191 s each on 16 vCPUs (AMD EPYC, Intel Xeon).", "elastic bands in r²SCAN and then in HSE06, with their ends' relaxations, in our DFT code, 5 runs (129 atoms): 323 to 1,524 s each on 16 vCPUs (AMD EPYC, Intel Xeon).", "HSE06 single point, in our DFT code, 2 runs (129 atoms): 37 to 44 s each on 16 vCPUs (AMD EPYC).", "r²SCAN single points that test a closed shell against spin-polarised states, in our DFT code (433 atoms): 1,126 s on 16 vCPUs (Intel Xeon).", "r²SCAN and HSE06 single points that test a closed shell against spin-polarised states, in our DFT code, 2 runs (129 atoms): 205 to 239 s each on 16 vCPUs (AMD EPYC)."]}